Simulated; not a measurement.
{"formula": "Ba4CaZr5O15", "space_group": "I-42m", "property": "electric field gradients and quadrupole couplings", "method": {"name": "r²SCAN", "program": "dft", "known_error": "In our tests on 74 crystals, 83 quadrupole couplings of various elements lay typically 10% from the measured ones, and within 25% four times in five, though small ones can be far off."}, "notes": ["The gradients are for atoms at rest. Vzz is the tensor's principal value of largest size. A coupling is the size of eQVzz/h, for the isotope's tabulated quadrupole moment Q (Stone, IAEA, INDC(NDS)-0833, 2021). A site's number counts its element's sites in the structure's order.", "The remaining notes are on the crystal's structure and ground state.", "The gap in r²SCAN is typically 20 to 30% too narrow, by our tests."], "caution": "The crystal's structure or ground state is in some doubt; see the notes after the results.", "structure": {"cell": {"a": 5.881, "c": 42.026}, "sites": [["Ba", "2a", 0, 0, 0], ["Ba", "2b", 0, 0, 0.5], ["Ba", "4e", 0, 0, 0.0999], ["Ba", "4e", 0, 0, 0.2011], ["Ba", "4e", 0, 0, 0.3988], ["Ca", "4e", 0, 0, 0.3002], ["Zr", "4d", 0, 0.5, 0.25], ["Zr", "8h", 0, 0.5, 0.0504], ["Zr", "8h", 0, 0.5, 0.1514], ["O", "4c", 0, 0.5, 0], ["O", "8h", 0, 0.5, 0.1009], ["O", "8h", 0, 0.5, 0.2007], ["O", "8i", 0.1954, 0.1954, 0.2541], ["O", "8i", 0.2051, 0.2051, 0.654], ["O", "8i", 0.2117, 0.2117, 0.85], ["O", "8i", 0.2298, 0.2298, 0.0504], ["O", "8i", 0.2299, 0.2299, 0.4497]], "relaxed_in": "r²SCAN", "starting_structure": "a calculated one from the Materials Project"}, "values": {"sites": {"Ba1": {"Vzz_1e21_V_per_m2": -1.54, "asymmetry": 0.0, "isotope": "137Ba", "quadrupole_coupling_size_MHz": 8.8, "highest_NQR_line_MHz": 4.4}, "Ba2": {"Vzz_1e21_V_per_m2": -1.73, "asymmetry": 0.0, "isotope": "137Ba", "quadrupole_coupling_size_MHz": 9.89, "highest_NQR_line_MHz": 4.95}, "Ba3": {"Vzz_1e21_V_per_m2": 5.37, "asymmetry": 0.6, "isotope": "137Ba", "quadrupole_coupling_size_MHz": 30.7, "highest_NQR_line_MHz": 16.2}, "Ba4": {"Vzz_1e21_V_per_m2": -7.47, "asymmetry": 0.24, "isotope": "137Ba", "quadrupole_coupling_size_MHz": 42.6, "highest_NQR_line_MHz": 21.5}, "Ba5": {"Vzz_1e21_V_per_m2": -4.17, "asymmetry": 0.07, "isotope": "137Ba", "quadrupole_coupling_size_MHz": 23.8, "highest_NQR_line_MHz": 11.9}, "Ca": {"Vzz_1e21_V_per_m2": -2.78, "asymmetry": 0.24, "isotope": "43Ca", "quadrupole_coupling_size_MHz": 2.75, "highest_NQR_line_MHz": 0.585}, "Zr1": {"Vzz_1e21_V_per_m2": -6.19, "asymmetry": 0.0, "isotope": "91Zr", "quadrupole_coupling_size_MHz": 26.3, "highest_NQR_line_MHz": 7.9}, "Zr2": {"Vzz_1e21_V_per_m2": 3.16, "asymmetry": 0.06, "isotope": "91Zr", "quadrupole_coupling_size_MHz": 13.4, "highest_NQR_line_MHz": 4.03}, "Zr3": {"Vzz_1e21_V_per_m2": 2.21, "asymmetry": 0.2, "isotope": "91Zr", "quadrupole_coupling_size_MHz": 9.4, "highest_NQR_line_MHz": 2.8}, "O1": {"Vzz_1e21_V_per_m2": -0.64, "asymmetry": 0.04, "Vzz_axis": "along c (towards a neighbouring Zr)", "isotope": "17O", "quadrupole_coupling_size_MHz": 0.397, "highest_NQR_line_MHz": 0.119}, "O2": {"Vzz_1e21_V_per_m2": 0.98, "asymmetry": 0.75, "Vzz_axis": "at right angles to c", "isotope": "17O", "quadrupole_coupling_size_MHz": 0.605, "highest_NQR_line_MHz": 0.167}, "O3": {"Vzz_1e21_V_per_m2": -1.8, "asymmetry": 0.75, "Vzz_axis": "along c (towards a neighbouring Zr)", "isotope": "17O", "quadrupole_coupling_size_MHz": 1.11, "highest_NQR_line_MHz": 0.306}, "O4": {"Vzz_1e21_V_per_m2": 0.73, "asymmetry": 0.77, "Vzz_axis": "at 77° to its shortest bond (to Zr)", "isotope": "17O", "quadrupole_coupling_size_MHz": 0.452, "highest_NQR_line_MHz": 0.124}, "O5": {"Vzz_1e21_V_per_m2": 1.1, "asymmetry": 0.57, "Vzz_axis": "at 81° to its shortest bond (to Zr)", "isotope": "17O", "quadrupole_coupling_size_MHz": 0.679, "highest_NQR_line_MHz": 0.193}, "O6": {"Vzz_1e21_V_per_m2": -0.59, "asymmetry": 0.28, "Vzz_axis": "at right angles to c (towards a neighbouring Zr)", "isotope": "17O", "quadrupole_coupling_size_MHz": 0.364, "highest_NQR_line_MHz": 0.108}, "O7": {"Vzz_1e21_V_per_m2": -1.28, "asymmetry": 0.49, "Vzz_axis": "at right angles to c (towards a neighbouring Zr)", "isotope": "17O", "quadrupole_coupling_size_MHz": 0.79, "highest_NQR_line_MHz": 0.227}, "O8": {"Vzz_1e21_V_per_m2": -1.28, "asymmetry": 0.4, "Vzz_axis": "at right angles to c (towards a neighbouring Zr)", "isotope": "17O", "quadrupole_coupling_size_MHz": 0.791, "highest_NQR_line_MHz": 0.23}}}, "ground_state": {"method": "r²SCAN", "program": "dft", "energy_above_hull_meV_per_atom": 29, "magnetic_order": "none"}, "notes_on_the_results": {"notes": ["By Löwdin's projections, O3's p orbital along the axis of Vzz holds 1.66 electrons, and the two across it 1.67 each on average; O7's p orbital along the axis of Vzz holds 1.66 electrons, and the two across it 1.67 each on average; O8's p orbital along the axis of Vzz holds 1.66 electrons, and the two across it 1.67 each on average. These counts move charge from anions to cations, so they compare only between sites with like neighbours, and to about 0.03 electron. In our tests an imbalance of under 0.2 electron followed the gradient poorly.", "The remaining notes are on the crystal's structure and ground state.", "Learned potentials relaxed some other structures of this formula and put them higher, and DFT didn't calculate them, so one may still be lower."]}, "run_times": {"this_property": ["r²SCAN single point with electric field gradients (50 atoms, 81 k-points): 35 s on 16 vCPUs (AMD EPYC).", "r²SCAN single point (50 atoms, 81 k-points): 67 s on 16 vCPUs (AMD EPYC).", "Together these used 27 vCPU-minutes."]}}